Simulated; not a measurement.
{"formula": "La2NiAg3", "space_group": "Pmm2", "property": "orbital make-up of the electronic states", "method": {"name": "r²SCAN, with Löwdin's projections of the states", "program": "our DFT code", "known_error": "In our tests on 61 crystals, our DFT code and VASP agreed within 0.05 eV on a centre and 1 point on a share nine times in ten, but another choice of orbitals often changes a share by 10 to 60% of itself, and typically moves a centre by 0.1 eV, or by 0.3 for an early metal's d and 0.7 for a metal's p."}, "notes": ["Our DFT code projects the states on free atoms' orbitals, made orthogonal by Löwdin's method, and our own script averages over energy, so counts and shares are approximate.", "A shell's centre is the mean energy of the middle 80% of its filled states, over all its element's atoms, and its marks are the means around their 10% and 90% points. Its count includes its share of the bonds, so a formally empty shell has one too.", "Energies are from the Fermi level, and states are counted down to −12 eV, or −17 for La 5d. A shell may have gaps between its marks, so its centre is a mean and needn't be a level. Weight in a distant band can pull a mark far out, and the centre too.", "Densities of states are of both spins, and are converged to about 5%, except beside narrow peaks and in dips. Those at the Fermi level are averaged over about 0.1 eV, so beside a steep edge they take in its tail.", "The rest of the states lies in shells that aren't named, such as most elements' outer s, or in no orbital, as between the atoms. Most metals' empty p shells aren't projected on, so their neighbours' counts and shares take in part of that weight.", "The d shell of La is wide enough to take in part of the neighbours' states, so its weight in the filled states and at the Fermi level can be too high.", "The f shell of La is empty in the free atom, so its count is mixed in from other states, and its weight in the filled states and at the Fermi level depends much on the projection."], "structure": {"cell": {"a": 3.814, "b": 4.745, "c": 7.82}, "sites": [["La", "1a", 0, 0, 0], ["La", "1b", 0, 0.5, 0.4546], ["Ni", "1c", 0.5, 0, 0.2849], ["Ag", "1c", 0.5, 0, 0.6211], ["Ag", "1d", 0.5, 0.5, 0.1457], ["Ag", "1d", 0.5, 0.5, 0.7987]], "relaxed_in": "r²SCAN", "starting_structure": "a calculated one from the Alexandria database"}, "values": {"filled_shells": {"La 5d": {"electrons_per_atom": 2.3, "centre_eV": -2.09, "lower_mark_eV": -5.3, "upper_mark_eV": -0.2}, "La 4f": {"electrons_per_atom": 0.2, "centre_eV": -1.8, "lower_mark_eV": -5.3, "upper_mark_eV": -0.2}, "Ni 3d": {"electrons_per_atom": 8.9, "centre_eV": -1.42, "lower_mark_eV": -2.1, "upper_mark_eV": -0.9}, "Ag 4d": {"electrons_per_atom": 9.8, "centre_eV": -5.17, "lower_mark_eV": -5.9, "upper_mark_eV": -4.2}}, "states_at_the_fermi_level_per_eV_per_atom": 0.75, "mean_states_per_eV_per_atom_in_ranges_from_the_fermi_level": {"−1.5 to 0 eV": 0.98, "−0.3 to 0 eV": 0.66, "0 to 0.3 eV": 0.77, "0 to 1.5 eV": 0.94}, "shares_at_the_fermi_level_percent": {"La 5d": 53, "Ni 3d": 10, "La 4f": 5, "Ag 4d": 3, "the rest": 29}, "states_at_the_fermi_level_per_eV_per_atom_of_its_element": {"La 5d": 1.21, "La 4f": 0.12, "Ni 3d": 0.43, "Ag 4d": 0.044}}, "ground_state": {"method": "r²SCAN", "program": "our DFT code", "energy_above_hull_meV_per_atom": 58, "magnetic_order": "none"}, "notes_on_the_results": {"notes": ["Within 1.5 eV of the Fermi level the density of states, per eV and atom and averaged over about 0.1 eV, is highest (2.58) at the lower end of that range. Within 1.5 eV of the Fermi level it is lowest (0.40) at −0.55 eV."]}, "run_times": {"this_property": ["Our DFT code, r²SCAN single point with density of states (6 atoms, 360 k-points, 2,142-point k-mesh for the density of states): 37 s on 16 vCPUs (AMD EPYC)."]}}